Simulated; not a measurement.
{"formula": "Er5Co4Si14", "space_group": "P2_1/c", "property": "plasma frequency and Fermi velocity", "method": {"name": "r²SCAN", "program": "Our DFT code and BoltzTraP2 26.3.1", "known_error": "In our tests on 28 metals, its plasma frequencies missed the measured ones by 13% in the median and were mostly too high, most of all in the magnets Fe and FeSn, at 1.7 and 2.6 times the measured."}, "notes": ["BoltzTraP2 interpolated the bands from 4665 irreducible k-points. The sums over the Fermi surface are at 300 K, without spin–orbit coupling. The plasma frequency is Drude's, unscreened. All electrons are taken to have one mean free path λ, which isn't calculated. Correlations that make electrons heavier are left out.", "These are the figures of the magnetic order that is given, and can change much with that order.", "The remaining notes are on the crystal's structure and ground state.", "Er is calculated as trivalent, with its 4f electrons held in the core, so their moment and levels are left out. Its PAW file is pslibrary's, regenerated with an added f projector that was set by agreement with VASP.", "r²SCAN can give a metal moments that are too large, or that the real one lacks, and can choose the wrong order."], "caution": "The crystal's structure or ground state is in some doubt; see the notes after the results.", "structure": {"cell": {"a": 12.331, "b": 7.755, "c": 7.686, "beta": 98.72}, "sites": [["Er", "2a", 0, 0, 0], ["Er", "4e", 0.3635, 0.2476, 0.3419], ["Er", "4e", 0.3638, 0.7491, 0.3391], ["Co", "4e", -0.0003, 0.1277, 0.6286], ["Co", "4e", 0.2483, -0.0002, 0.0601], ["Si", "4e", 0, 0.1638, 0.3364], ["Si", "4e", 0.1763, 0.2261, 0.5495], ["Si", "4e", 0.1764, 0.7259, 0.0373], ["Si", "4e", 0.1766, 0.0059, 0.7683], ["Si", "4e", 0.1769, 0.506, 0.8175], ["Si", "4e", 0.4388, 0.0003, 0.1077], ["Si", "4e", 0.4442, 0.0004, 0.614]], "relaxed_in": "r²SCAN", "starting_structure": "a measured one from the Crystallography Open Database"}, "values": {"plasma_frequency_eV": 1.91, "rms_fermi_velocity_1e5_m_per_s": 2.77, "resistivity_times_mean_free_path_1e-16_ohm_m2": 42.0, "lowest_plasma_frequency_eV": 0.95, "highest_plasma_frequency_eV": 2.24, "resistivity_times_mean_free_path_along_best_axis_1e-16_ohm_m2": 28.8, "resistivity_times_mean_free_path_along_worst_axis_1e-16_ohm_m2": 126, "spin_polarisation_of_current_percent": 20}, "ground_state": {"method": "r²SCAN", "program": "our DFT code", "energy_above_hull_meV_per_atom": 0, "magnetic_order_without_4f_moments": "ferromagnetic", "kind_of_order_is_decided_in_this_method": false}, "notes_on_the_results": {"notes": ["The plasma frequency is 2.24 eV along b, 2.23 at 2° from c and 0.95 at 2° from the normal to the bc plane, with a root mean square of 1.91.", "The resistivity times λ is 28.8 × 10⁻¹⁶ Ω m² along b, 34.8 at 3° from c and 126 at 3° from the normal to the bc plane, with a harmonic mean of 42.0.", "The mean plasma frequency is 1.48 eV for the majority spin and 1.20 eV for the minority spin, which add in squares. In these sums the two spins have 0.17 and 0.12 states per eV and atom, with root-mean-square velocities of 2.79 and 2.73 × 10⁵ m/s. With one relaxation time, the current's spin polarisation is 20%, in favour of the majority spin.", "The remaining notes are on the crystal's structure and ground state.", "The magnetic order is undecided, since the lowest states are too close to rank with confidence."]}, "run_times": {"this_property": ["Our DFT code, r²SCAN single point with band energies, 41 runs (46 atoms, 140 k-points, spin-polarised): from 1.8 min (bands at 38 k-points) to 7.1 min (bands at 259 k-points) on 16 vCPUs (AMD EPYC), summing to 3.1 h.", "BoltzTraP2, band interpolation and Boltzmann transport, 5 runs (46 atoms): from 3 s (18 bands, 38 irreducible k-points) to 17 s (23 bands, 1,632 irreducible k-points) on 4 vCPUs (Intel Xeon), summing to 32 s.", "BoltzTraP2, band interpolation and Boltzmann transport (46 atoms, 23 bands, 4,665 irreducible k-points): 77 s on 32 vCPUs (Intel Xeon).", "Together these used 50 vCPU-hours."]}}